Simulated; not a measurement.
{"formula": "Co2NiRh", "space_group": "I-4m2", "property": "plasma frequency and Fermi velocity", "method": {"name": "r²SCAN", "program": "The DFT code and BoltzTraP2 26.3.1", "known_error": "In our tests on 28 metals, its plasma frequencies missed the measured ones by 13% in the median and were mostly too high, most of all in the magnets Fe and FeSn, at 1.7 and 2.6 times the measured."}, "notes": ["BoltzTraP2 interpolated the bands from 380 irreducible k-points. The sums over the Fermi surface are at 300 K, without spin–orbit coupling. The plasma frequency is Drude's, unscreened. All electrons are taken to have one mean free path λ, which isn't calculated. Correlations that make electrons heavier are left out.", "These are the figures of the magnetic order that is given, and can change much with that order.", "The remaining notes are on the crystal's structure and ground state.", "r²SCAN puts the magnetic metals Cr, Fe and Co too low in energy beside many of their compounds, so one that has been made can seem unstable, most of all where that element is among its competing phases.", "r²SCAN can give a metal moments that are too large, or that the real one lacks, and can choose the wrong order."], "caution": "The crystal's structure or ground state is in some doubt; see the notes after the results.", "values": {"plasma_frequency_eV": 5.99, "rms_fermi_velocity_1e5_m_per_s": 4.8, "resistivity_times_mean_free_path_1e-16_ohm_m2": 7.93, "lowest_plasma_frequency_eV": 5.93, "highest_plasma_frequency_eV": 6.12, "resistivity_times_mean_free_path_along_best_axis_1e-16_ohm_m2": 7.66, "resistivity_times_mean_free_path_along_worst_axis_1e-16_ohm_m2": 8.06, "spin_polarisation_of_current_percent": 33}, "structure": {"cell": {"a": 3.636, "c": 7.081}, "sites": [["Co", "2a", 0, 0, 0], ["Co", "2c", 0, 0.5, 0.25], ["Ni", "2b", 0, 0, 0.5], ["Rh", "2d", 0, 0.5, 0.75]], "relaxed_in": "r²SCAN", "starting_structure": "a calculated one from the Alexandria database"}, "ground_state": {"method": "r²SCAN", "program": "dft", "energy_above_hull_meV_per_atom": 17, "magnetic_order": "ferromagnetic"}, "notes_on_the_results": {"notes": ["The plasma frequency is 5.93 eV in the ab plane and 6.12 along c, with a root mean square of 5.99.", "The resistivity times λ is 8.06 × 10⁻¹⁶ Ω m² in the ab plane and 7.66 along c, with a harmonic mean of 7.93.", "The mean plasma frequency is 4.88 eV for the majority spin and 3.48 eV for the minority spin, which add in squares. In these sums the two spins have 0.15 and 0.55 states per eV and atom, with root-mean-square velocities of 8.57 and 3.13 × 10⁵ m/s. With one relaxation time, the current's spin polarisation is 33%, in favour of the majority spin.", "The remaining notes are on the crystal's structure and ground state.", "The ground state leaves out spin–orbit coupling, which is strong on Rh, and can change or remove the moments, and with them the order and any gap."]}, "run_times": {"this_property": ["r²SCAN single point with band energies (4 atoms, 4,500 k-points, bands at 153 k-points, spin-polarised): 48 s on 4 vCPUs (AMD EPYC).", "r²SCAN single point with band energies, 2 runs (4 atoms, 4,500 k-points, spin-polarised): 15 s (bands at 320 k-points) and 22 s (bands at 380 k-points) on 16 vCPUs (AMD EPYC).", "BoltzTraP2, band interpolation and Boltzmann transport, 2 runs (4 atoms, 11 bands): 26 s (153 irreducible k-points) and 27 s (380 irreducible k-points) on 4 vCPUs (AMD EPYC).", "Together these used 17 vCPU-minutes."]}}